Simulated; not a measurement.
{"formula": "MgZn2Sb2", "space_group": "P-3m1", "property": "orbital make-up of the electronic states", "method": {"name": "r²SCAN, with Löwdin's projections of the states", "program": "our DFT code", "known_error": "In our tests on 61 crystals, our DFT code and VASP agreed within 0.05 eV on a centre and 1 point on a share nine times in ten, but another choice of orbitals often changes a share by 10 to 60% of itself, and typically moves a centre by 0.1 eV, or by 0.3 for an early metal's d and 0.7 for a metal's p."}, "notes": ["Our DFT code projects the states on free atoms' orbitals, made orthogonal by Löwdin's method, and our own script averages over energy, so counts and shares are approximate.", "A shell's centre is the mean energy of the middle 80% of its filled states, over all its element's atoms, and its marks are the means around their 10% and 90% points. Its count includes its share of the bonds, so a formally empty shell has one too.", "In our tests against measurement (in arXiv:1505.05245 and arXiv:2007.11150), r²SCAN put the d states of Zn and Cd 1.6 to 3.2 eV too high.", "Energies are from the Fermi level, and states are counted down to −17 eV. A shell may have gaps between its marks, so its centre is a mean and needn't be a level. Weight in a distant band can pull a mark far out, and the centre too.", "Densities of states are of both spins, and are converged to about 5%, except beside narrow peaks and in dips. Those at the Fermi level are averaged over about 0.1 eV, so beside a steep edge they take in its tail.", "The rest of the states lies in shells that aren't named, such as most elements' outer s, or in no orbital, as between the atoms. Most metals' empty p shells aren't projected on, so their neighbours' counts and shares take in part of that weight.", "These states are calculated without spin–orbit coupling, which would split Sb 5p."], "values": {"filled_shells": {"Zn 3d": {"electrons_per_atom": 10.0, "centre_eV": -7.82, "lower_mark_eV": -8.0, "upper_mark_eV": -7.6}, "Sb 5s": {"electrons_per_atom": 1.8, "centre_eV": -9.76, "lower_mark_eV": -11.0, "upper_mark_eV": -5.2}, "Sb 5p": {"electrons_per_atom": 4.7, "centre_eV": -3.0, "lower_mark_eV": -5.9, "upper_mark_eV": -1.0}}, "states_at_the_fermi_level_per_eV_per_atom": 0.11, "mean_states_per_eV_per_atom_in_ranges_from_the_fermi_level": {"−1.5 to 0 eV": 0.27, "−0.3 to 0 eV": 0.12, "0 to 0.3 eV": 0.097, "0 to 1.5 eV": 0.25}, "shares_at_the_fermi_level_percent": {"Sb 5p": 59, "Sb 5s": 3, "Zn 3d": 2, "the rest": 36}, "states_at_the_fermi_level_per_eV_per_atom_of_its_element": {"Zn 3d": 0.005, "Sb 5s": 0.01, "Sb 5p": 0.17}}, "structure": {"cell": {"a": 4.333, "c": 7.209}, "sites": [["Mg", "1a", 0, 0, 0], ["Zn", "2d", "1/3", "2/3", 0.3802], ["Sb", "2d", "1/3", "2/3", 0.762]], "relaxed_in": "r²SCAN", "starting_structure": "a calculated one from the Materials Project"}, "ground_state": {"method": "r²SCAN", "program": "our DFT code", "energy_above_hull_meV_per_atom": 20, "magnetic_order": "none"}, "notes_on_the_results": {"notes": ["Within 1.5 eV of the Fermi level the density of states, per eV and atom and averaged over about 0.1 eV, is highest (0.57) at the lower end of that range. Within 1.5 eV of the Fermi level it is lowest (0.091) at +0.15 eV."]}, "run_times": {"this_property": ["Our DFT code, r²SCAN single point with density of states (5 atoms, 500 k-points, 2,916-point k-mesh for the density of states): 40 s on 4 vCPUs (AMD EPYC)."]}}